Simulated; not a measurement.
{"formula": "InGa3O6", "space_group": "Cm", "property": "point defect", "of": {"defect": "Ga on In's site"}, "method": {"name": "r²SCAN supercell at one k-point, searched from several starting structures in PBEsol, corrected for its size, and set against HSE06's band edges", "program": "VASP 6.6.1, with our DFT code for the band edges and the permittivity, and pydefect 0.10.1 for the correction", "known_error": "This sort of defect wasn't checked systematically, but donors' levels deeper than 0.1 eV were 0.4 eV from measured ones on average, and anion vacancies' 0.6 eV; formation energies were 0.5 eV off for Schottky and Frenkel pairs, nearly all in halides, and a like calculation of neutral oxygen vacancies was 0.8 eV off."}, "notes": ["Charges from +4 to −2 were calculated, in a supercell of 90 atoms whose images lie 9.5 Å apart. There, at one mean-value k-point, away from Γ, VASP relaxed 22 defect structures with PBEsol, and then, with r²SCAN, the best at each charge that the defect held. A relaxation stops, often at its first step in the second functional, once it is predicted to gain under 4 meV more in the first or 8 meV in the second, and that gain is counted. One that runs out of steps may have up to 50 meV left. The size correction (after Kumagai and Oba) uses a static permittivity of 10.1 to 19.0 by axis.", "An electron that might trap itself beside it wasn't sought. Only the nearest neighbours are listed, so longer bonds may be left out.", "The remaining notes are on the crystal's structure and ground state.", "The gap of an oxide of Zn, Cd, In or tetravalent Sn in r²SCAN is often half the real one."], "caution": "Some of these results are doubtful; see the notes after them.", "values": {"stable_charges": null, "transition_levels": null, "formation_energy_with_fermi_level_at_valence_band_top_eV": null, "formation_energy_with_fermi_level_in_mid_gap_eV": null}, "structure": {"cell": {"a": 11.506, "b": 3.174, "c": 6.763, "beta": 109.02}, "sites": [["In", "2a", 0, 0, 0], ["Ga", "2a", 0.2506, 0, 0.656], ["Ga", "2a", 0.4943, 0, 0.5226], ["Ga", "2a", 0.7876, 0, 0.2452], ["O", "2a", 0.3602, 0, 0.9164], ["O", "2a", 0.3065, 0, 0.4133], ["O", "2a", 0.6669, 0, 0.5822], ["O", "2a", 0.6329, 0, 0.074], ["O", "2a", 0.9572, 0, 0.291], ["O", "2a", 0.9924, 0, 0.6826]], "relaxed_in": "r²SCAN", "starting_structure": "a calculated one from the Alexandria database"}, "ground_state": {"method": "r²SCAN", "program": "our DFT code", "energy_above_hull_meV_per_atom": 96, "magnetic_order": "none"}, "notes_on_the_results": {"notes": ["The perfect crystal gains by a distortion that a defect or a carrier set off in another calculation, so it is probably unstable at 0 K, and these numbers are for the undistorted form.", "The band edges are HSE06's, by our DFT code, 3.3 eV apart. Aligned by the mean electrostatic potential, HSE06's valence-band top lies 0.72 eV below r²SCAN's, and its conduction-band bottom 0.29 eV above r²SCAN's, whose gap is 2.33 eV with the supercell's settings. Unless it is said below, a deep level stays put while those edges move, so its depth changes by that edge's shift.", "The defect's levels aren't settled, since at a charge of +2 the whole cell rearranged. Started from the same rearrangement, the perfect supercell gains nothing that matters in PBEsol, so the rearrangement is the defect's own, and reaches too far for this cell.", "The study goes on without counting those runs of the defect, so none of the numbers below is settled. That leaves no calculated state at a charge of +2, though one there may be stable. It may lie far lower, so any formation energy below may be far too high, and any charge beyond those that were calculated is a guess. As the Fermi level rises through the gap, the defect's charge goes from +1 to 0. (+1/0) lies 0.60 eV above the valence-band top and 2.74 eV below the conduction-band bottom: its hole traps itself on a pair of O that were 2.61 Å apart. That comes from the closed shell's own orbital, counted from the band edge, which avoids the self-interaction that spreads such a carrier. This level moves with that edge, so HSE06's shift is no part of its depth. This study doesn't try the perfect crystal, which may trap a hole as deeply by itself.", "At a charge of 0, it has 6 O at 1.97 to 2.08 Å, where In had 6 O at 2.12 to 2.20 Å. At a charge of +1 the defect has the trapped hole. It is shared by two O, which close from 2.61 to 2.32 Å and hold 37% of its orbital each.", "Formation energy, not settled: 0.21 eV with the Fermi level in mid-gap (−0.40 eV at the valence-band top and 0.21 eV at the conduction-band bottom), under the conditions of growth that favour the defect most, with chemical potentials, counted from the elements at 0 K, of −0.58 eV for Ga and 0.00 eV for In, in equilibrium with solid Ga₂O₃ from the Materials Project and solid InGaO₃ from the Materials Project. Where the energy is below zero, the defect would form until it had moved the Fermi level. These energies put the crystal 96 meV per atom above its competing phases of other formulas, so it is taken as level with them, which narrows the chemical potentials' range or fixes them.", "At a charge of +1 the defect can capture an electron from the conduction-band bottom, which frees 2.74 eV. Its luminescence isn't settled, since its levels aren't, so these numbers are only for information. The atoms then move, by 3.7 amu^½ Å in mass-weighted distance, and give 1.16 eV to phonons, so the emission peaks at 1.58 eV. Of that relaxation, 0.30 eV is the correction for the cell's size, mostly for the ions' polarisation beyond it. The motion and its forces are only those within the cell. By the forces that set off that motion, the phonons' mean energy is 55 meV, and so the Huang–Rhys factor is 21. That makes the band 0.60 eV wide at half its height in the cold, and 0.67 eV at 300 K. The two states' parabolas cross 0.54 eV up, which is the classical barrier to capture without light. Any error in HSE06's gap passes into these energies.", "At a charge of +4 and +3 at least one starting structure didn't settle, or rearranged the whole cell, and is left out.", "These further numbers aren't settled. A state at a charge of +2 isn't counted, since the whole cell rearranged. If it is counted, then by r²SCAN's own states, at +2 and 0, without the trapped one, (+2/0) lies 0.39 eV above the valence-band top.", "The remaining notes are on the crystal's structure and ground state.", "The crystal's relaxation moved far from the starting structure."]}, "run_times": {"this_property": ["Our DFT code, r²SCAN single point (10 atoms, 96 k-points): 8 s on 4 vCPUs (AMD EPYC).", "Our DFT code, HSE06 single point with band energies (10 atoms, 96 k-points, bands at 3 k-points): 15 min on 16 vCPUs (AMD EPYC).", "Our DFT code, r²SCAN single point with band energies (10 atoms, 225 k-points, bands at 4 k-points): 11 s on 4 vCPUs (AMD EPYC).", "Our DFT code, r²SCAN DFPT Γ-point phonons, permittivity and Born charges with their ground state (10 atoms, 135 k-points, further k-points of its own for the field's response): 41 s on 16 vCPUs (AMD EPYC).", "pydefect, finite-size charge corrections, 25 runs: 2 to 11 s each on 4 vCPUs, summing to 79 s.", "Its runs, timed or not, include those on the perfect crystal, and any on an element, but not those behind its hull of competing phases."]}}